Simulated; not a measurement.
{"formula": "Li2O2", "space_group": "P-6m2", "property": "band gap under pressure", "method": {"name": "r²SCAN, from cells of slightly less and more volume with the shape and atoms relaxed, at 0 K", "program": "dft", "known_error": "In our tests of r²SCAN on nine mostly stiff crystals without moments, the gap's dE/d ln V was on average 1.0 eV from the measured one and its dE/dP 7 meV per GPa, though a soft crystal's error per GPa can be many times that."}, "notes": ["The remaining notes are on the crystal's structure and ground state.", "The gap in r²SCAN is typically 20 to 30% too narrow, by our tests."], "caution": "Some of these results are doubtful; see the notes after them.", "structure": {"cell": {"a": 3.096, "c": 3.94}, "sites": [["Li", "1a", 0, 0, 0], ["Li", "1d", "1/3", "2/3", 0.5], ["O", "2i", "2/3", "1/3", 0.1934]], "relaxed_in": "r²SCAN", "starting_structure": "a calculated one from the Alexandria database"}, "values": {"gap_slope_with_pressure_meV_per_GPa": 5.2, "gap_slope_with_log_volume_eV": -0.42, "least_direct_gap_slope_with_log_volume_eV": -1.51, "hydrostatic_bulk_modulus_GPa": 80.5}, "measured": ["Measured on Li2O2 (P63/mmc): bulk modulus 94.77 GPa (powder, synchrotron XRD in a diamond anvil cell to 57 GPa)."], "ground_state": {"method": "r²SCAN", "program": "dft", "energy_above_hull_meV_per_atom": 31, "band_gap_eV": 2.35, "magnetic_order": "none"}, "notes_on_the_results": {"notes": ["With 2% less and more volume (steps of 0.02 in ln V), and the shape and atoms relaxed, the pressure changes by +1.68 and −1.54 GPa, which is a bulk modulus of 80.5 GPa. Each 1% of volume changes a by 0.34% and c by 0.32%.", "The r²SCAN gap changes by +7 meV when squeezed and by −10 meV when stretched, so dE/d ln V is −0.42 eV and dE/dP is 5.2 meV per GPa.", "The least direct gap changes by +30 meV when squeezed and by −31 meV when stretched, so its dE/d ln V is −1.51 eV and its dE/dP is 18.8 meV per GPa.", "A slope of under 1 eV in the volume is within the method's error, so even its sign is unsure.", "The remaining notes are on the crystal's structure and ground state.", "The crystal lies 31 meV per atom above another structure of this formula, one from the Materials Project in space group P6_3/mmc."]}, "run_times": {"this_property": ["r²SCAN relaxation in a fixed cell, 5 runs (4 atoms, 1,440 k-points): from 7 s (1 step) to 9 s (3 steps) on 4 vCPUs (AMD EPYC), summing to 38 s.", "r²SCAN single point with band energies, 3 runs (4 atoms, 384 k-points): from 5 s to 6 s (both of those: bands at 78 k-points) on 4 vCPUs (AMD EPYC), summing to 16 s.", "Together these used 3.6 vCPU-minutes."]}}